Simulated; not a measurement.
{"formula": "LaPt2Zn5", "space_group": "Immm", "property": "Bader charges", "method": {"name": "r²SCAN, with Bader's analysis of the density", "program": "our DFT code", "known_error": "In our tests on over 100 crystals, our DFT code's and VASP's mean charges of an element differed by 0.01 e in the median, and by about 0.3 e at most, in perchlorates, where our DFT code's match a calculation with all the electrons."}, "notes": ["Sites are numbered by element in the order of the structure's list, and are given only where an element's atoms differ by 0.05 e or more.", "A Bader charge is not an oxidation state: in a salt it's usually smaller, and in an alloy it also counts how the atoms share the space.", "Our own script averages the atoms' charges, and gives any maximum of the density on a bond between two like atoms of a non-metal or metalloid to those atoms.", "Electrons between the atoms, as in an electride, count as an atom's unless the density has a maximum there.", "The values leave out spin–orbit coupling."], "values": {"mean_charges_e": {"La": 1.63, "Pt": -1.32, "Zn": 0.2}, "charges_of_unlike_sites_e": {"Zn1": 0.15, "Zn2": 0.22}, "mean_basin_volumes_Å3": {"La": 21.9, "Pt": 23.7, "Zn": 15.0}}, "structure": {"cell": {"a": 4.025, "b": 7.36, "c": 9.733}, "sites": [["La", "2a", 0, 0, 0], ["Pt", "4j", 0.5, 0, 0.2431], ["Zn", "2d", 0.5, 0, 0.5], ["Zn", "8l", 0, 0.1806, 0.3538]], "relaxed_in": "r²SCAN", "starting_structure": "a calculated one from the Alexandria database"}, "ground_state": {"method": "r²SCAN", "program": "our DFT code", "energy_above_hull_meV_per_atom": 62, "magnetic_order": "none"}, "run_times": {"this_property": ["Our DFT code, r²SCAN single point with Bader charges (8 atoms, 640 k-points): 33 s on 4 vCPUs (AMD EPYC)."]}}